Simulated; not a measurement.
{"formula": "Na3Tl3HgCl8", "space_group": "R-3m", "property": "refractive index and optical absorption", "method": {"name": "r²SCAN+rVV10 by independent particles, moved to HSE06's gap, without excitons, local fields, phonons or spin–orbit coupling", "program": "dft", "known_error": "In our tests on 54 crystals with direct gaps over 1.2 eV, it missed the refractive index measured below the gap by 3% on average, while Abbe numbers were about a quarter too high, and absorption near the edge was often only half the measured."}, "notes": ["If p, d or f levels of Tl and Hg form a band edge, spin–orbit coupling mixes them, which can brighten a weak or forbidden transition, though not one that parity forbids, and can shrink the spread between polarisations.", "The onsets share the error of HSE06's gap. In our tests on 150 semiconductors to which it gave 1 to 4 eV, HSE06 missed the measured gap by 0.3 eV on average, and was up to about 1 eV too narrow in ionic ones.", "In our tests on five halides of Tl or Pb, HSE06's gap with the coupling was 0.4 to 1.0 eV narrower than the measured one.", "Coordinates of k are in the reciprocal axes of the conventional cell.", "The remaining notes are on the crystal's structure and ground state.", "Without spin–orbit coupling, the gap in r²SCAN+rVV10 of a halide of Tl or Pb is typically about 10% too narrow."], "structure": {"cell": {"a": 8.053, "c": 22.14}, "sites": [["Na", "9d", 0.5, 0, 0.5], ["Tl", "9e", 0.5, 0, 0], ["Hg", "3b", 0, 0, 0.5], ["Cl", "6c", 0, 0, 0.2361], ["Cl", "18h", 0.1612, 0.8388, 0.5677]], "relaxed_in": "r²SCAN+rVV10", "starting_structure": "a calculated one from the Alexandria database"}, "values": {"refractive_index_at_long_wavelengths": 1.87, "electronic_permittivity": 3.48, "refractive_index_at_589_nm": 1.92, "refractive_index_at_589_nm_by_polarisation": {"across c": 1.9, "along c": 1.95}, "birefringence_at_long_wavelengths": 0.052, "birefringence_at_589_nm": 0.058, "abbe_number": 24, "onset_of_direct_absorption_at_1_per_μm_eV": 3.97, "onset_above_band_gap_eV": 0.4, "onset_of_direct_absorption_at_10_per_μm_eV": 4.91, "direct_absorption_at_589_nm_per_μm": 0, "efficiency_of_an_ideal_solar_cell_0.5_μm_thick_by_direct_absorption_percent": 0.2}, "ground_state": {"method": "r²SCAN+rVV10", "program": "dft", "energy_above_hull_meV_per_atom": 43, "magnetic_order": "none"}, "notes_on_the_results": {"notes": ["Every transition is moved up by 0.73 eV, which makes the least direct gap 3.71 eV, as in HSE06. The band gap in HSE06 is 3.56 eV, and without phonons nothing is absorbed between the two.", "The transition across r²SCAN+rVV10's least direct gap, at the zone-boundary point k = (0, 0, 1.5), is weak: its Kane energy 2|p|²/m is 0.31 eV, as a mean over polarisations (0.00 across c and 0.94 along c). The first transition at that point whose mean Kane energy is 1 eV or more lies 1.15 eV higher.", "Some polarisation reaches 1 per μm at 3.74 eV, and at 4.19 eV all of them do, a spread of 0.45 eV. By axis, it is first reached at 4.19 eV across c and 3.74 eV along c.", "Up to 11 eV, the mean ε₂, smoothed by 0.1 eV, has 6 peaks, of which the lowest in energy and the most prominent are 0.24 at 4.3 eV, 4.9 at 6.7 eV, 4.1 at 7.2 eV and 3.4 at 10.2 eV."]}, "run_times": {"this_property": ["HSE06 single point with band energies (15 atoms, 25 k-points, bands at 3 k-points): 30 s on 16 vCPUs (Intel Xeon).", "r²SCAN+rVV10 single point with independent-particle optics (15 atoms, 50 k-points, 145 bands, k·p interpolation between the k-points): 70 s on 4 vCPUs (Intel Xeon).", "r²SCAN+rVV10 single point with independent-particle optics (15 atoms, 50 k-points, 1 k-point for the optics, 32 empty bands): 35 s on 4 vCPUs (Intel Xeon).", "Together these used 15 vCPU-minutes."]}}